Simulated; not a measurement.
{"formula": "NiS", "space_group": "P6_3/mmc", "property": "relaxed structure and ground state", "method": {"name": "PBE+D3", "program": "dft", "in_general": "The crystal is relaxed with density functional theory in a plane-wave PAW code, using PBE+D3, with spin. That is PBE, a GGA functional, with the D3(BJ) correction for dispersion forces. DFT starts from a learned potential's guess (PET-MAD or PET-OMat) where that lies near the starting structure, and from the starting structure too where the guess goes far. A few collinear magnetic orders are tried wherever a moment survives, and the relaxation keeps the starting symmetry unless such an order lowers it. All this is at 0 K, for perfectly ordered crystals, without zero-point energy, spin–orbit coupling or a Hubbard U."}, "caution": "Some of these results are doubtful; see the notes after them.", "structure": {"cell": {"a": 3.408, "c": 5.145}, "sites": [["Ni", "2a", 0, 0, 0], ["S", "2c", "1/3", "2/3", 0.25]], "relaxed_in": "PBE+D3", "starting_structure": "a measured one from the Crystallography Open Database", "before_relaxation": {"space_group": "P6_3/mmc", "cell": {"a": 3.439, "c": 5.351}, "sites": [["Ni", "2a", 0, 0, 0], ["S", "2c", "1/3", "2/3", 0.25]]}}, "values": {"volume_Å3_per_atom": 12.94, "density_g_per_cm3": 5.82, "formation_energy_eV_per_atom": -0.372, "band_gap_eV": 0.0, "magnetic_order": "none"}, "measured": ["Measured at 300 K: a = 3.439 Å and c = 5.351 Å (Trahan et al., Physical Review B, 1970; COD 9009240). The relaxed volume is 5.6% smaller."], "notes_on_the_results": {"notes": ["Relaxed NiS: space group P6_3/mmc, 4 atoms in the primitive cell, 12.94 Å³ per atom, 5.82 g/cm³", "Neighbours: Ni has 6 S at 2.35 Å and 2 Ni at 2.57 Å [NiS₆ octahedron]. S has 6 Ni at 2.35 Å.", "Formation energy: −0.372 eV per atom, from ferromagnetic fcc Ni (space group Fm-3m) and orthorhombic S₈ (space group Fddd).", "D3's coefficients for Ni aren't steady in this crystal. As its lengths go from 85% to 102%, their change moves D3's energy by 13.0 meV per atom, by the program s-dftd3. In our tests of HSE06+D3, crystals in which it moved by over 8 meV per atom typically came out 2% larger in volume than in r²SCAN+rVV10, and others 3% smaller. So this cell and its energy may be false.", "Magnetism: no moments. No lower state came from starting with parallel or opposed spins.", "Band gap (PBE+D3): none, so it is a metal. The density of states at the Fermi level, averaged over about 0.1 eV, is 0.63 per eV per atom."], "on_the_method": {"caveats": ["D3's coefficients for Ni aren't steady in this crystal. As its lengths go from 85% to 102%, their change moves D3's energy by 13.0 meV per atom, by the program s-dftd3. In our tests of HSE06+D3, crystals in which it moved by over 8 meV per atom typically came out 2% larger in volume than in r²SCAN+rVV10, and others 3% smaller. So this cell and its energy may be false.", "D3's coefficients change steeply with this crystal's size, which may have given it a false cell, energy, modulus or magnetic order."]}}, "run_times": {"this_calculation": ["PBE+D3 single point, 11 runs: from 3 s (4 atoms, 700 k-points, light settings) to 8 s (8 atoms, 400 k-points, spin-polarised, light settings) on 4 vCPUs (AMD EPYC), summing to 52 s.", "PBE+D3 relaxation, 2 runs (4 atoms, 4 steps): 6 s (968 k-points) and 10 s (4,719 k-points) on 4 vCPUs (AMD EPYC).", "PBE+D3 single point with band energies (4 atoms, 1,152 k-points, bands at 304 k-points): 5 s on 4 vCPUs (AMD EPYC).", "s-dftd3, D3 dispersion energies at several volumes (4 atoms): 1 s on 4 vCPUs (AMD EPYC).", "Together these used 4.9 vCPU-minutes."]}}